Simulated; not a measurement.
{"formula": "EuPO4", "space_group": "P2_1/c", "property": "relaxed structure and ground state", "method": {"name": "r²SCAN0", "program": "dft", "in_general": "The crystal is relaxed with density functional theory in a plane-wave PAW code, using r²SCAN0, a hybrid of r²SCAN with a quarter of exact exchange, with spin. DFT starts from a learned potential's guess (PET-MAD or PET-OMat) where that lies near the starting structure, and from the starting structure too where the guess goes far. A few collinear magnetic orders are tried wherever a moment survives, and the relaxation keeps the starting symmetry unless such an order lowers it. All this is at 0 K, for perfectly ordered crystals, without zero-point energy, spin–orbit coupling, a Hubbard U or long-range dispersion forces. Here r²SCAN relaxes each crystal first and searches its magnetic orders. r²SCAN0 then relaxes it again on a coarser k-mesh, and its energy is corrected to the usual mesh by the change that r²SCAN shows between the two. In HSE06, where we tested it, that leaves an error of about 2 meV per atom in an insulator, and up to 20 in a metal. Where both functionals give a crystal no moments and a gap of over 0.15 eV, and r²SCAN shows that the coarser mesh displaces its structure, that is corrected in the same way."}, "notes": ["Eu's 4f electrons are in the valence. Functionals often place such levels poorly, and we haven't tested r²SCAN0 on them."], "caution": "Some of these results are doubtful; see the notes after them.", "values": {"volume_Å3_per_atom": 11.66, "density_g_per_cm3": 5.86, "formation_energy_eV_per_atom": -3.071, "band_gap_eV": 4.46, "least_direct_gap_eV": 4.46, "magnetic_order": "ferromagnetic", "net_spin_moment_μB_per_formula_unit": 6.0, "largest_atomic_spin_moment_μB": 5.93}, "structure": {"cell": {"a": 6.325, "b": 6.857, "c": 7.998, "beta": 126.25}, "sites": [["Eu", "4e", 0.1859, 0.157, 0.2811], ["P", "4e", 0.3102, 0.662, 0.1972], ["O", "4e", 0.1196, 0.6648, 0.6169], ["O", "4e", 0.1879, 0.5043, 0.2498], ["O", "4e", 0.3396, 0.6026, 0.0279], ["O", "4e", 0.4099, 0.2118, 0.1221]], "relaxed_in": "r²SCAN0", "starting_structure": "a measured one from the Crystallography Open Database", "before_relaxation": {"space_group": "P2_1/c", "cell": {"a": 6.349, "b": 6.862, "c": 8.017, "beta": 126.26}, "sites": [["Eu", "4e", 0.1839, 0.156, 0.2815], ["P", "4e", 0.3101, 0.6615, 0.1971], ["O", "4e", 0.1184, 0.665, 0.6167], ["O", "4e", 0.1896, 0.5012, 0.2487], ["O", "4e", 0.3373, 0.6022, 0.0257], ["O", "4e", 0.4085, 0.2135, 0.1204]]}}, "measured": ["Measured at an unlisted temperature: a = 6.349 Å, b = 6.862 Å, c = 8.017 Å and β = 126.26° (Ni et al., American Mineralogist 80, 21, 1995; COD 9001652). The relaxed volume is 0.7% smaller. In the measured cell, the relaxed fractional coordinates put every atom within 0.03 Å of its measured place."], "notes_on_the_results": {"notes": ["Relaxed EuPO₄: space group P2_1/c, 24 atoms in the primitive cell, 11.66 Å³ per atom, 5.86 g/cm³", "Neighbours: Eu has 9 O at 2.38 to 2.78 Å [1 more O at 3.19 Å]. P has 4 O (1 at 1.52, 2 at 1.53 and 1 at 1.54 Å). O1 has 1 P at 1.54 Å and 3 Eu (1 at 2.47, 1 at 2.57 and 1 at 2.78 Å). O2 has 1 P at 1.53 Å and 2 Eu at 2.40 and 2.46 Å. O3 has 1 P at 1.53 Å and 2 Eu at 2.40 and 2.46 Å. O4 has 1 P at 1.52 Å and 2 Eu at 2.38 and 2.43 Å. The shortest Eu–P distance is 3.09 Å.", "Formation energy: −3.071 eV per atom, from distorted bcc Eu (space group Cmme, antiferromagnetic in the lowest state that our search found in r²SCAN0), black P (space group Cmce; measured enthalpies start from red P or else from white P, which lies higher) and O₂ molecules.", "A moment of about 6 μB marks Eu as trivalent, or nearly so. The real trivalent ion has no moment in its ground state, since its orbital moment, which is left out here, cancels its spin. Functionals also tend to put its one empty majority-spin 4f level too low, which can make a gap far too narrow.", "Magnetism: ferromagnetic, with a net moment of 6.00 μB per formula unit (μ₀M = 1.000 T). The moments within atomic spheres, whose radii are about 0.4 of each atom's shortest bond and so grow with it, are Eu 5.93 μB. r²SCAN searched the magnetic orders from 13 collinear starts, and its best with opposed spins was then relaxed in r²SCAN0 too. In r²SCAN0 that lies 0.0 meV per Eu above parallel spins, which is too little to rank them. In r²SCAN itself, the best order with opposed spins lies 2.2 meV per Eu above parallel spins.", "r²SCAN had relaxed the crystal to 11.89 Å³ per atom.", "Band gap (r²SCAN0): 4.46 eV, direct, at the zone-boundary point k = (0.5, 0, 0). Both edges belong to the majority spin. The conduction bands are as low at a point near k = (0.4, 0, 0.2), to within 0.01 eV. On this structure r²SCAN's gap is 0.41 eV, from a point near k = (0.33, 0, 0.24) to the zone-boundary point k = (0.5, 0.5, 0), and its least direct gap within one spin is 0.42 eV. Here k is in the reciprocal axes of the conventional cell."], "on_the_method": {"caveats": ["A moment of about 6 μB marks Eu as trivalent, or nearly so. The real trivalent ion has no moment in its ground state, since its orbital moment, which is left out here, cancels its spin. Functionals also tend to put its one empty majority-spin 4f level too low, which can make a gap far too narrow."]}}, "run_times": {"this_calculation": ["The learned potential PET-OMat, first guess at the structure, which DFT may not use (24 atoms): 8 s on 4 vCPUs (AMD EPYC).", "r²SCAN single point, 2 runs (24 atoms, spin-polarised): 14 s (24 k-points) and 23 s (36 k-points) on 4 vCPUs (AMD EPYC).", "r²SCAN single point, 21 runs (spin-polarised): from 8 s (24 atoms, 40 k-points, light settings) to 61 s (48 atoms, 72 k-points) on 16 vCPUs, summing to 6.5 min.", "r²SCAN relaxation (24 atoms, 72 k-points, spin-polarised, 6 steps): 55 s on 16 vCPUs (Intel Xeon).", "r²SCAN0 single point, 2 runs (24 atoms, spin-polarised): 78 s (24 k-points) and 2.6 min (30 k-points) on 16 vCPUs.", "r²SCAN0 single point (48 atoms, 12 k-points, spin-polarised): 74 s on 32 vCPUs (AMD EPYC).", "PBEsol+U single point, 4 runs (spin-polarised): from 10 s (24 atoms, 12 k-points) to 23 s (48 atoms, 8 k-points) on 4 vCPUs (AMD EPYC), summing to 61 s.", "PBEsol+U search for the lowest filling of the orbitals (24 atoms, 12 k-points, spin-polarised, light settings): 2.0 min on 4 vCPUs (AMD EPYC).", "PBEsol+U search for the lowest filling of the orbitals (48 atoms, 8 k-points, spin-polarised, light settings): 2.1 min on 16 vCPUs (AMD EPYC).", "r²SCAN0 single point (24 atoms, 24 k-points, spin-polarised): 9.6 min on 16 vCPUs (AMD EPYC).", "r²SCAN0 single point (48 atoms, 12 k-points, spin-polarised): 12 min on 32 vCPUs (AMD EPYC).", "r²SCAN0 relaxation (24 atoms, 24 k-points, spin-polarised, 6 steps): 4.0 min on 16 vCPUs (AMD EPYC).", "r²SCAN0 relaxation (48 atoms, 12 k-points, spin-polarised, 6 steps): 2.5 min on 32 vCPUs (AMD EPYC).", "r²SCAN single point with band energies, 2 runs (24 atoms, 144 k-points, spin-polarised): 23 s (bands at 57 k-points) and 41 s (bands at 164 k-points) on 16 vCPUs (AMD EPYC).", "r²SCAN0 single point with band energies (24 atoms, 30 k-points, bands at 4 k-points, spin-polarised): 4.1 min on 16 vCPUs (Intel Xeon).", "Together these used 17 vCPU-hours."]}}